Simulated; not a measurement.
{"formula": "MoCoB3", "space_group": "Cmcm", "property": "plasma frequency and Fermi velocity", "method": {"name": "r²SCAN", "program": "The DFT code and BoltzTraP2 26.3.1", "known_error": "In our tests on 28 metals, its plasma frequencies missed the measured ones by 13% in the median and were mostly too high, most of all in the magnets Fe and FeSn, at 1.7 and 2.6 times the measured."}, "notes": ["BoltzTraP2 interpolated the bands from 422 irreducible k-points. The sums over the Fermi surface are at 300 K, without spin–orbit coupling. The plasma frequency is Drude's, unscreened. All electrons are taken to have one mean free path λ, which isn't calculated. Correlations that make electrons heavier are left out.", "The remaining notes are on the crystal's structure and ground state.", "r²SCAN puts the magnetic metals Cr, Fe and Co too low in energy beside many of their compounds, so one that has been made can seem unstable, most of all where that element is among its competing phases."], "structure": {"cell": {"a": 3.092, "b": 17.69, "c": 3.036}, "sites": [["Mo", "4c", 0, 0.0746, 0.25], ["Co", "4c", 0, 0.7953, 0.25], ["B", "4c", 0, 0.3706, 0.25], ["B", "4c", 0, 0.4742, 0.25], ["B", "4c", 0, 0.6825, 0.25]], "relaxed_in": "r²SCAN", "starting_structure": "a calculated one from the Alexandria database"}, "values": {"plasma_frequency_eV": 4.35, "rms_fermi_velocity_1e5_m_per_s": 4.3, "resistivity_times_mean_free_path_1e-16_ohm_m2": 11.8, "lowest_plasma_frequency_eV": 3.29, "highest_plasma_frequency_eV": 4.86, "resistivity_times_mean_free_path_along_best_axis_1e-16_ohm_m2": 9.3, "resistivity_times_mean_free_path_along_worst_axis_1e-16_ohm_m2": 21.3}, "ground_state": {"method": "r²SCAN", "program": "dft", "energy_above_hull_meV_per_atom": 71, "magnetic_order": "none"}, "notes_on_the_results": {"notes": ["The plasma frequency is 4.86 eV along c, 4.72 along a and 3.29 along b, with a root mean square of 4.35. On their own k-mesh, these sums have 0.33 states per eV and atom at the Fermi level.", "The resistivity times λ is 9.30 × 10⁻¹⁶ Ω m² along c, 9.99 along a and 21.3 along b, with a harmonic mean of 11.8."]}, "run_times": {"this_property": ["r²SCAN single point with band energies, 3 runs (10 atoms, 640 k-points): from 7 s (bands at 162 k-points) to 11 s (bands at 320 k-points) on 16 vCPUs (AMD EPYC), summing to 27 s.", "BoltzTraP2, band interpolation and Boltzmann transport, 2 runs (10 atoms, 5 bands): 6 s (162 irreducible k-points) and 6 s (422 irreducible k-points) on 4 vCPUs (AMD EPYC).", "Together these used 8.0 vCPU-minutes."]}}